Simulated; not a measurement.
{"formula": "PtGeS4", "space_group": "P2/m", "property": "relaxed structure and formation energy", "method": {"name": "r²SCAN+rVV10", "program": "dft", "known_error": "On layered crystals in our tests, it missed measured formation enthalpies by 0.08 eV per atom and volumes by 1.9% on average. Its competing phases and elements may have used any of our builds. Put on one zero, their energies agreed within 0.13 meV per atom in nine of ten, but about one magnetic run in fifty ended in another state."}, "notes": ["A learned potential took the relaxation's first steps, and DFT finished it. No distortion of lower symmetry was looked for, except any that an order of spins or orbitals brings, so the crystal may be unstable against one.", "The values with spin–orbit coupling rest on a further run, with no atom moved. All the others leave it out.", "The hull is built from a list of measured and predicted phases of these elements, in the same method. Most of those were relaxed by a learned potential and then loosely by DFT, which in a few left the potential's cell as it was.", "In our tests the cohesive energies of 22 transition metals missed by 0.4 eV per atom on average, and a compound carries its elements' errors in proportion.", "A label such as S1 counts that element's sites, in the structure's order.", "The formation energy is relative to fcc Pt, diamond Ge and orthorhombic S₈.", "Our list of phases has no other structure of this formula, so none was compared.", "The gap in r²SCAN+rVV10 is typically 20 to 30% too narrow, by our tests."], "caution": "Some of these results are doubtful; see the notes after them.", "values": {"formation_energy_eV_per_atom": -0.429, "energy_above_hull_meV_per_atom": 13, "cohesive_energy_eV_per_atom": 4.18, "band_gap_eV": 1.24, "gap_is_direct": false, "least_direct_gap_eV": 1.56, "density_g_per_cm3": 5.63, "volume_Å3_per_atom": 19.47, "magnetic_order": "none", "formation_energy_with_spin_orbit_eV_per_atom": -0.431, "band_gap_with_spin_orbit_eV": 1.27, "least_direct_gap_with_spin_orbit_eV": 1.59, "dimensions_of_bonding": 2, "is_polar": false, "nearest_neighbours_Å": {"Ge–S": 2.38, "Pt–S": 2.38}, "neighbours": {"Pt": "6 S at 2.38 Å [PtS₆ octahedron, angles 86 to 94°]", "Ge": "6 S (2 at 2.38 and 4 at 2.43 Å) [GeS₆ octahedron, angles 87 to 93°]", "S1": "1 Pt at 2.38 Å and 2 Ge at 2.43 Å", "S2": "2 Pt at 2.38 Å and 1 Ge at 2.38 Å"}, "shortest_distances_of_other_pairs_Å": {"Pt–Ge": 3.47, "Pt–Pt": 3.48, "Ge–Ge": 3.48}, "lowest_mixture_of_other_formulas": [{"formula": "Pt2GeS6", "space_group": "P-31m", "share_of_atoms": 0.75, "formation_energy_eV_per_atom": -0.457, "structure_is_from": "our own calculations"}, {"formula": "GeS2", "space_group": "I-42d", "share_of_atoms": 0.25, "formation_energy_eV_per_atom": -0.399, "structure_is_from": "the Materials Project"}], "energy_above_that_mixture_meV_per_atom": 13}, "structure": {"cell": {"a": 5.992, "b": 3.482, "c": 5.601, "beta": 91.1}, "sites": [["Pt", "1a", 0, 0, 0], ["Ge", "1e", 0.5, 0.5, 0], ["S", "2m", 0.3325, 0, 0.2396], ["S", "2n", 0.1613, 0.5, 0.7718]], "relaxed_in": "r²SCAN+rVV10", "before_relaxation": {"source": "a calculated one from the Open Quantum Materials Database", "space_group": "P2/m", "cell": {"a": 6.048, "b": 3.507, "c": 6.992, "beta": 106.25}, "sites": [["Pt", "1a", 0, 0, 0], ["Ge", "1e", 0.5, 0.5, 0], ["S", "2m", 0.3917, 0, 0.2008], ["S", "2n", 0.1016, 0.5, 0.8085]]}}, "notes_on_the_results": {"notes": ["The crystal's relaxation moved far from the starting structure.", "Through its 6 S, Pt shares edges with 2 Pt and 4 Ge. Through its 6 S, Ge shares edges with 4 Pt and 2 Ge.", "The strongest bonds, judged by their lengths, form layers, and the shortest contact between those is S–S at 3.51 Å.", "No moments survive from a start with parallel spins.", "The band gap is indirect, from a point near k = (0, 0.11, 0) to a point near k = (0.24, 0.26, −0.19). The least direct gap lies at a point near k = (0.2, 0.22, −0.13). Here k is in the reciprocal axes of the conventional cell."]}, "run_times": {"relaxation_and_ground_state": ["The learned potential PET-MAD, first guess at the structure, which DFT may not use (6 atoms): 12 s on 4 vCPUs (Intel Xeon).", "r²SCAN+rVV10 single point, 2 runs (6 atoms): 5 s (48 k-points) and 9 s (72 k-points, spin-polarised) on 4 vCPUs (AMD EPYC).", "r²SCAN+rVV10 relaxation, 2 runs (6 atoms): 9 s (80 k-points, 5 steps) and 15 s (72 k-points, 11 steps) on 4 vCPUs (AMD EPYC).", "r²SCAN+rVV10 relaxation (6 atoms, 320 k-points, 5 steps): 9 s on 16 vCPUs (AMD EPYC).", "r²SCAN+rVV10 single point with band energies, 2 runs (6 atoms, 80 k-points): 8 s (bands at 168 k-points) and 8 s (bands at 59 k-points) on 4 vCPUs (AMD EPYC).", "r²SCAN+rVV10+SOC single point with band energies (6 atoms, 48 k-points, bands at 15 k-points): 9 s on 4 vCPUs (AMD EPYC).", "Together these used 7.4 vCPU-minutes."]}}